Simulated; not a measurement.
{"formula": "Sr2ScGaO5", "space_group": "Ima2", "property": "point defect", "of": {"defect": "Eu on Sr's site"}, "method": {"name": "r²SCAN supercell at one k-point, searched from several starting structures in PBEsol, corrected for its size, and set against HSE06's band edges", "program": "VASP 6.6.1, with our DFT code for the band edges and the permittivity, and pydefect 0.10.1 for the correction", "known_error": "Levels of a 4f shell weren't checked against measurement, but in r²SCAN Eu's lay 1.1 and 2.9 eV nearer the valence band, in two crystals, than an empirical model of spectra puts them; formation energies were 0.5 eV off for Schottky and Frenkel pairs, nearly all in halides, and a like calculation of neutral oxygen vacancies was 0.8 eV off."}, "notes": ["Charges from +3 to −1 were calculated, in a supercell of 90 atoms whose images lie 11.8 Å apart. There, at one mean-value k-point, away from Γ, VASP relaxed 17 defect structures with PBEsol, and then, with r²SCAN, the best at each charge that the defect held. A relaxation stops, often at its first step in the second functional, once it is predicted to gain under 4 meV more in the first or 8 meV in the second, and that gain is counted. One that runs out of steps may have up to 50 meV left. The size correction (after Kumagai and Oba) uses a static permittivity of 12 to 21 by axis.", "Where Eu has a partly filled d or f shell, its levels are less sure, since r²SCAN misplaces such a shell. Spin–orbit coupling is left out, though it is strong in the f shell of Eu.", "The remaining notes are on the crystal's structure and ground state.", "The gap in r²SCAN is typically 20 to 30% too narrow, by our tests."], "caution": "Some of these results are doubtful; see the notes after them.", "values": {"host_band_gap_eV": 4.5, "stable_charges": [1, 0], "transition_levels": [{"charges": "+1/0", "above_valence_band_eV": 2.54, "below_conduction_band_eV": 1.96}], "formation_energy_with_fermi_level_at_valence_band_top_eV": {"+1": -2.35, "0": 0.18, "-1": 5.08}, "formation_energy_with_fermi_level_in_mid_gap_eV": -0.1, "growth_for_these_energies": {"favours_the_defect": "most", "chemical_potentials_from_elements_at_0_K_eV": {"Eu": -2.48, "Sr": -2.4}, "in_equilibrium_with": ["elemental Ga", "solid SrSc₂O₄ from the Materials Project", "solid Eu₂GaO₄ from our own calculations"]}, "unpaired_electrons": {"+1": 6, "0": 7}, "capture_of_a_carrier": {"charge_before": 0, "captures": "hole", "zero_phonon_line_eV": 2.54, "relaxation_energy_eV": 0.84, "mean_phonon_energy_meV": 48, "huang_rhys_factor": 17.4, "classical_barrier_to_nonradiative_capture_eV": 0.86, "emission_peak_if_radiative_eV": 1.7, "emission_width_at_300_K_eV": 0.55}}, "structure": {"cell": {"a": 15.112, "b": 5.925, "c": 5.697}, "sites": [["Sr", "8c", 0.1116, 0.0205, 0], ["Sc", "4a", 0, 0, 0.4937], ["Ga", "4b", 0.25, 0.5722, 0.0238], ["O", "4b", 0.25, 0.6592, 0.3447], ["O", "8c", 0.012, 0.7465, 0.2459], ["O", "8c", 0.1441, 0.0663, 0.4721]], "relaxed_in": "r²SCAN", "starting_structure": "a calculated one from the Materials Project"}, "ground_state": {"method": "r²SCAN", "program": "our DFT code", "energy_above_hull_meV_per_atom": 0, "magnetic_order": "none"}, "notes_on_the_results": {"notes": ["Aligned by the mean electrostatic potential, HSE06's valence-band top lies 0.76 eV below r²SCAN's, and its conduction-band bottom 0.33 eV above r²SCAN's, whose gap is 3.41 eV with the supercell's settings. Unless it is said below, a deep level stays put while those edges move, so its depth changes by that edge's shift.", "No negative state was found to be stable in the gap (though the crossing (0/−1) lies only 0.39 eV inside the conduction band).", "At a charge of +1, with six unpaired electrons and 96% of the atoms' spin on one Eu, it has 7 O at 2.38 to 2.60 Å, where Sr had 7 O at 2.50 to 2.75 Å. At a charge of 0, with seven unpaired electrons and 98% of the atoms' spin on one Eu, it has 7 O at 2.48 to 2.71 Å, where Sr had 7 O at 2.50 to 2.75 Å.", "At a charge of 0 the defect can capture a hole from the valence-band top, which frees 2.54 eV. The atoms then move, by 2.3 amu^½ Å in mass-weighted distance, and give 0.84 eV to phonons, so the emission peaks at 1.70 eV. Of that relaxation, 0.34 eV is the correction for the cell's size, mostly for the ions' polarisation beyond it. The motion and its forces are only those within the cell. By the forces that set off that motion, the phonons' mean energy is 48 meV, and so the Huang–Rhys factor is 17. That makes the band 0.47 eV wide at half its height in the cold, and 0.55 eV at 300 K. The two states' parabolas cross 0.86 eV up, which is the classical barrier to capture without light. Any error in HSE06's gap passes into these energies. Stiff modes rule the phonons' mean energy, so the Huang–Rhys factor is a lower bound. This isn't the light of a transition within Eu's own d or f shells, which wasn't calculated. The hole is taken from its band's edge, though by this method it first traps itself in this crystal, by 0.45 eV, which would lower the zero-phonon line by as much. In our tests in GaN, this method's emission peaks were 0.15 to 0.9 eV too low.", "O₂ is taken as no richer than at 1000 K and 1 bar, and all else is at 0 K. With the Fermi level less than 2.35 eV above the valence-band top its energy is below zero, so it would form until it had pushed the Fermi level back.", "At a charge of −1, where it isn't stable, the last carriers may be the band's own, which only so small a cell holds near the defect. Each charge's spin was set by Hund's rule. Only the nearest neighbours are listed, so longer bonds may be left out. HSE06 often makes so wide a gap too narrow, by a few tenths of an eV or, in the widest, by over 2 eV, so levels may lie further from one edge or both than is given, and one just inside the true gap may be missed. The edges' error also passes into the formation energies of charged states, and of those with a shallow or localised carrier."]}, "run_times": {"this_property": ["Our DFT code, r²SCAN single point (18 atoms, 32 k-points): 11 s on 4 vCPUs (AMD EPYC).", "Our DFT code, HSE06 single point (18 atoms, 32 k-points): 54 s on 16 vCPUs (AMD EPYC).", "Our DFT code, r²SCAN single point with band energies (18 atoms, 75 k-points, bands at 4 k-points): 16 s on 4 vCPUs (AMD EPYC).", "Our DFT code, r²SCAN DFPT Γ-point phonons, permittivity and Born charges with their ground state (18 atoms, 32 k-points, further k-points of its own for the field's response): 6.7 min on 4 vCPUs (AMD EPYC 7R43).", "pydefect, finite-size charge corrections, 20 runs: 2 to 3 s each on 4 vCPUs, summing to 45 s.", "Its runs, timed or not, include those on the perfect crystal, and any on an element, but not those behind its hull of competing phases."]}}